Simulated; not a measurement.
{"formula": "Ca3PdPt6B2", "space_group": "R-3m", "property": "relaxed structure and formation energy", "method": {"name": "r²SCAN", "program": "our DFT code", "known_error": "On alloys and other crystals with few anions or none in our tests, it missed measured formation enthalpies by 0.05 eV per atom and volumes by 1.5% on average. Its competing phases and elements may have used any of our builds. Put on one zero, their energies agreed within 0.13 meV per atom in nine of ten, but about one magnetic run in fifty ended in another state."}, "notes": ["A learned potential took the relaxation's first steps, and DFT finished it. No distortion of lower symmetry was looked for, except any that an order of spins or orbitals brings, so the crystal may be unstable against one.", "The values with spin–orbit coupling rest on a further run, with no atom moved. All the others leave it out. In our tests on six compounds, our DFT code and VASP differed by 0.01 eV per atom on average in the coupling's effect on the formation energy.", "The hull is built from a list of measured and predicted phases of these elements, in the same method. Most of those were relaxed by a learned potential and then loosely by DFT, which in a few left the potential's cell as it was.", "In our tests the cohesive energies of 22 transition metals missed by 0.4 eV per atom on average, and a compound carries its elements' errors in proportion.", "The states at the Fermi level are averaged over about 0.1 eV.", "A label such as Ca1 counts that element's sites, in the structure's order.", "Our list of phases has no other structure of this formula, so none was compared."], "values": {"formation_energy_eV_per_atom": -0.89, "energy_above_hull_meV_per_atom": 0, "cohesive_energy_eV_per_atom": 5.62, "band_gap_eV": 0.0, "states_at_fermi_level_per_eV_per_atom": 0.18, "unenhanced_sommerfeld_coefficient_mJ_per_K2_per_mol_of_atoms": 0.44, "density_g_per_cm3": 11.9, "volume_Å3_per_atom": 16.5, "magnetic_order": "none", "formation_energy_with_spin_orbit_eV_per_atom": -0.866, "band_gap_with_spin_orbit_eV": 0.0, "states_at_fermi_level_with_spin_orbit_per_eV_per_atom": 0.2, "dimensions_of_bonding": 3, "is_polar": false, "nearest_neighbours_Å": {"Pt–B": 2.17, "Pd–Pt": 2.78, "Ca–Pt": 3.13, "Ca–Pd": 3.22}, "neighbours": {"Ca1": "12 Pt at 3.13 Å, 6 B at 3.17 Å and 2 Ca at 3.26 Å", "Ca2": "3 Pd at 3.22 Å, 9 Pt (3 at 3.23 and 6 at 3.26 Å) and 4 Ca (1 at 3.26 and 3 at 3.34 Å)", "Pd": "6 Pt at 2.78 Å and 6 Ca at 3.22 Å [icosahedron]", "Pt": "2 B at 2.17 and 2.20 Å (93° apart), 5 Pt (2 at 2.74, 2 at 2.75 and 1 at 3.00 Å), 1 Pd at 2.78 Å and 5 Ca (2 at 3.13, 1 at 3.23 and 2 at 3.26 Å)", "B": "6 Pt (3 at 2.17 and 3 at 2.20 Å) and 3 Ca at 3.17 Å"}, "lowest_mixture_of_other_formulas": [{"formula": "Ca3Pt7B2", "space_group": "R-3m", "share_of_atoms": 0.667, "formation_energy_eV_per_atom": -0.917, "structure_is_by_analogy": true}, {"formula": "CaPt2B", "space_group": "P6_422", "share_of_atoms": 0.167, "formation_energy_eV_per_atom": -0.874, "structure_is_from": "OQMD"}, {"formula": "Ca2Pd6B", "space_group": "Fm-3m", "share_of_atoms": 0.125, "formation_energy_eV_per_atom": -0.699, "structure_is_from": "Alexandria"}, {"formula": "CaPt2", "space_group": "Fd-3m", "share_of_atoms": 0.042, "formation_energy_eV_per_atom": -1.024, "structure_is_from": "the Materials Project"}], "energy_above_that_mixture_meV_per_atom": -3}, "structure": {"cell": {"a": 5.494, "c": 22.721}, "sites": [["Ca", "3a", 0, 0, 0], ["Ca", "6c", 0, 0, 0.1434], ["Pd", "3b", 0, 0, 0.5], ["Pt", "18h", 0.1663, 0.8337, 0.3993], ["B", "6c", 0, 0, 0.3322]], "relaxed_in": "r²SCAN", "before_relaxation": {"source": "a calculated one from the Open Quantum Materials Database", "space_group": "R-3m", "cell": {"a": 5.533, "c": 22.863}, "sites": [["Ca", "3a", 0, 0, 0], ["Ca", "6c", 0, 0, 0.144], ["Pd", "3b", 0, 0, 0.5], ["Pt", "18h", 0.1663, 0.8337, 0.3992], ["B", "6c", 0, 0, 0.3322]]}}, "notes_on_the_results": {"notes": ["The formation energy is relative to fcc Ca, fcc Pd (ferromagnetic in r²SCAN, unlike the real metal; the moments lower that metal by about 10 meV per Pd atom), fcc Pt and α-rhombohedral B.", "No lower state came from starting with parallel spins."]}, "run_times": {"relaxation_and_ground_state": ["The learned potential PET-MAD, first guess at the structure, which DFT may not use (12 atoms): 15 s on 4 vCPUs (AMD EPYC).", "Our DFT code, r²SCAN single point, 5 runs (12 atoms): from 9 s (196 k-points, light settings) to 21 s (500 k-points) on 4 vCPUs (AMD EPYC), summing to 77 s.", "Our DFT code, r²SCAN relaxation (12 atoms, 196 k-points, 4 steps): 8 s on 16 vCPUs (AMD EPYC).", "Our DFT code, r²SCAN single point with band energies (12 atoms, 245 k-points, bands at 150 k-points): 13 s on 16 vCPUs (AMD EPYC).", "Our DFT code, r²SCAN single point with density of states (12 atoms, 108 k-points, 864-point k-mesh for the density of states): 9 s on 16 vCPUs (AMD EPYC).", "Our DFT code, r²SCAN+SOC single point with density of states (12 atoms, 108 k-points, 864-point k-mesh for the density of states): 31 s on 16 vCPUs (AMD EPYC).", "Together these used 22 vCPU-minutes."]}}